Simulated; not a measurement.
{"formula": "RbNaWS4", "space_group": "P2_1/m", "property": "refractive index and optical absorption", "method": {"name": "r²SCAN+rVV10 by independent particles, moved to HSE06's gap, without excitons, local fields, phonons or spin–orbit coupling", "program": "dft", "known_error": "In our tests on 54 crystals with direct gaps over 1.2 eV, it missed the refractive index measured below the gap by 3% on average, while Abbe numbers were about a quarter too high, and absorption near the edge was often only half the measured."}, "notes": ["If p, d or f levels of W form a band edge, spin–orbit coupling mixes them, which can brighten a weak or forbidden transition, though not one that parity forbids, and can shrink the spread between polarisations.", "The onsets share the error of HSE06's gap. In our tests on 150 semiconductors to which it gave 1 to 4 eV, HSE06 missed the measured gap by 0.3 eV on average, and was up to about 1 eV too narrow in ionic ones.", "The remaining notes are on the crystal's structure and ground state.", "The gap in r²SCAN+rVV10 is typically 20 to 30% too narrow, by our tests."], "values": {"refractive_index_at_long_wavelengths": 2.24, "electronic_permittivity": 5.0, "refractive_index_at_589_nm": 2.43, "refractive_index_at_589_nm_by_polarisation": {"at 4° from c": 2.41, "nearly perpendicular to the bc plane": 2.42, "along b": 2.47}, "birefringence_at_long_wavelengths": 0.027, "birefringence_at_589_nm": 0.062, "abbe_number": null, "onset_of_direct_absorption_at_1_per_μm_eV": 2.89, "onset_above_band_gap_eV": 0.28, "onset_of_direct_absorption_at_10_per_μm_eV": 3.07, "direct_absorption_at_589_nm_per_μm": 0, "efficiency_of_an_ideal_solar_cell_0.5_μm_thick_by_direct_absorption_percent": 5.4}, "structure": {"cell": {"a": 6.552, "b": 6.9, "c": 8.977, "beta": 108.45}, "sites": [["Rb", "2e", 0.2189, 0.25, 0.4275], ["Na", "2e", 0.2714, 0.25, 0.9551], ["W", "2e", 0.7042, 0.25, 0.8165], ["S", "2e", 0.9006, 0.25, 0.0629], ["S", "2e", 0.9033, 0.25, 0.6592], ["S", "4f", 0.5089, 0.4964, 0.23]], "relaxed_in": "r²SCAN+rVV10", "starting_structure": "a calculated one from the Alexandria database"}, "ground_state": {"method": "r²SCAN+rVV10", "program": "dft", "energy_above_hull_meV_per_atom": 3, "magnetic_order": "none"}, "notes_on_the_results": {"notes": ["Every transition is moved up by 0.59 eV, which makes the least direct gap 2.67 eV, as in HSE06. The band gap in HSE06 is 2.61 eV, and without phonons nothing is absorbed between the two.", "The transition across r²SCAN+rVV10's least direct gap, at Γ, is forbidden or nearly so: its Kane energy 2|p|²/m is under 0.01 eV. The first transition at that point whose mean Kane energy is 1 eV or more lies 0.55 eV higher.", "Some polarisation reaches 1 per μm at 2.87 eV, and at 3.16 eV all of them do, a spread of 0.29 eV. The first polarisation lies along b and the last perpendicular to the bc plane, 90° apart.", "Up to 10 eV, the mean ε₂, smoothed by 0.1 eV, has peaks of 7.4 at 3.6 eV, 7.2 at 4.8 eV, 4.5 at 6.0 eV and 5.7 at 7.5 eV.", "The mean index rises by 0.2134 from 656 to 486 nm, for an Abbe number of 6.7, which doesn't count, since the crystal absorbs at or near those wavelengths.", "Sunlight (AM1.5G) offers 4.9 mA/cm² above the band gap of 2.61 eV, of which a film 500 nm thick on a mirror, with no reflection at its front, absorbs 2.6 by direct transitions. With only the radiative loss of a perfect absorber with that gap, a film's efficiency would be 5.4%."]}, "run_times": {"this_property": ["HSE06 single point with band energies (14 atoms, 24 k-points, bands at 5 k-points): 22 s on 16 vCPUs (Intel Xeon).", "r²SCAN+rVV10 single point with independent-particle optics (14 atoms, 48 k-points, 24-point k-mesh for the optics, 135 bands, k·p interpolation between the k-points): 3.4 min on 4 vCPUs (Intel Xeon).", "r²SCAN+rVV10 single point with independent-particle optics (14 atoms, 48 k-points, 1 k-point for the optics, 36 empty bands): 95 s on 4 vCPUs (Intel Xeon).", "Together these used 26 vCPU-minutes."]}}